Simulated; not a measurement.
{"material": "amorphous Y₀.₈Ti₀.₂O₁.₆ on GaN", "family": "amorphous insulators on GaN and silicon carbide", "design": {"channel": "GaN", "host": "Y", "guest": "Ti", "share": 0.2, "nitrogen": 0}, "what": "one periodic stack of amorphous Y₀.₈Ti₀.₂O₁.₆ and GaN(0001), with two interfaces", "formula": "Ga120Ti8Y32H18N120O73", "method": "Quenched from the melt with the learned potential PET-MAD, and partly relaxed in r²SCAN with the channel's inner planes held. The barriers use this stack's line-up, HSE06 edges for the channel, and dielectric-dependent PBE0 edges for the vibrating glass. The channel is two mirrored halves, whose backs are capped with hydrogen and face each other across a gap.", "check_against_measurements": {"summary": "Barriers for holes were compared with 18 photoemission values from three groups, mostly of simple oxides on GaN. A change of insulator within one group's values was 0.63 eV off, against 1.03 eV for predicting no change, but among the metal oxides alone it was hardly better than predicting no change. Barriers for electrons failed the same check (1.6 eV off, no better than no change), and oxynitrides, the interface's own dipole and the other properties are unchecked.", "properties": {"barrier for holes": {"bar": "missed, with an error in a change of 0.63 eV, where 0.5 was allowed and predicting no change gives 1.03", "least_change_taken_as_resolved": "0.65 eV"}}, "failed": {"barrier for electrons": "an error in a change of 1.63 eV, against a bar of 0.50 and 1.60 for predicting no change"}}, "known_limit": "Against 12 measured cases on GaN and SiC, ten of this method's conduction edges were within about 0.8 eV, as often high as low. MgO's was about 3 eV too low, and that of an oxide of Al and Ti 1.5 eV too high. So a change in the barrier for electrons between insulators was no better than predicting none.", "caveats": ["By our own rule, a cell is partly crystallised if its cations' strongest Bragg peak is over half a perfect crystal's. Glassy ones have 0.15 to 0.4 of it, and some lie between.", "The hybrid's gaps of these glasses can miss those of real films by about 2 eV either way. Silica's is 9.9 eV against a measured 8.9 (Afanas'ev and Stesmans, 2000), and MgO's barriers on GaN are 2.3 eV for holes and 0.1 for electrons, against a measured 1.2 and 2.8 (Supardan and colleagues, 2019)."], "quench_ps": 14.1, "partly_crystallised": false, "strongest_bragg_peak_of_the_cations": 0.383, "barriers_ev": {"electrons": 1.606, "holes": 0.742}, "r2scan_gap_at_one_k_point_ev": 2.364, "largest_force_left_ev_angstrom": 0.097, "structure_from_learned_potential": {"lattice_angstrom": [[9.567, 5.524, 0.0], [-9.567, 5.524, 0.0], [0.0, 0.0, 45.561]], "sites_fractional": [["Ga", 0.9952, 0.4998, 0.6177], ["Ga", 0.1601, 0.8343, 0.6159], ["Ga", 0.9944, 0.001, 0.6156], ["Ga", 0.1594, 0.3282, 0.6166], ["Ga", 0.3252, 0.6748, 0.6127], ["Ga", 0.3268, 0.1631, 0.6148], ["Ga", 0.4904, 0.4981, 0.6139], ["Ga", 0.655, 0.8278, 0.613], ["Ga", 0.4963, 0.0025, 0.6167], ["Ga", 0.662, 0.3387, 0.6167], ["Ga", 0.8315, 0.6696, 0.6157], ["Ga", 0.8281, 0.1703, 0.6173], ["N", 0.1555, 0.6669, 0.6012], ["N", 0.3288, 0.9969, 0.6015], ["N", 0.1613, 0.1646, 0.6011], ["N", 0.3238, 0.5014, 0.6021], ["N", 0.4951, 0.8387, 0.6], ["N", 0.4932, 0.3326, 0.6017], ["N", 0.6617, 0.6632, 0.6011], ["N", 0.8253, 0.0008, 0.6026], ["N", 0.6626, 0.1707, 0.6029], ["N", 0.8309, 0.502, 0.6024], ["N", 0.9958, 0.8355, 0.6014], ["N", 0.9949, 0.3331, 0.6024], ["Ga", 0.1641, 0.6665, 0.5586], ["Ga", 0.333, 0.9991, 0.5589], ["Ga", 0.166, 0.1664, 0.5586], ["Ga", 0.3316, 0.4997, 0.5588], ["Ga", 0.4995, 0.8349, 0.5578], ["Ga", 0.4995, 0.3328, 0.5588], ["Ga", 0.6667, 0.666, 0.5583], ["Ga", 0.8328, 0.001, 0.5592], ["Ga", 0.6664, 0.1671, 0.5595], ["Ga", 0.8335, 0.5002, 0.5594], ["Ga", 0.9999, 0.8338, 0.5588], ["Ga", 0.9994, 0.3335, 0.5594], ["N", 0.0, 0.5, 0.5448], ["N", 0.1667, 0.8333, 0.5448], ["N", 0.0, 0.0, 0.5448], ["N", 0.1667, 0.3333, 0.5448], ["N", 0.3333, 0.6667, 0.5448], ["N", 0.3333, 0.1667, 0.5448], ["N", 0.5, 0.5, 0.5448], ["N", 0.6667, 0.8333, 0.5448], ["N", 0.5, 0.0, 0.5448], ["N", 0.6667, 0.3333, 0.5448], ["N", 0.8333, 0.6667, 0.5448], ["N", 0.8333, 0.1667, 0.5448], ["Ga", 0.0, 0.5, 0.5018], ["Ga", 0.1667, 0.8333, 0.5018], ["Ga", 0.0, 0.0, 0.5018], ["Ga", 0.1667, 0.3333, 0.5018], ["Ga", 0.3333, 0.6667, 0.5018], ["Ga", 0.3333, 0.1667, 0.5018], ["Ga", 0.5, 0.5, 0.5018], ["Ga", 0.6667, 0.8333, 0.5018], ["Ga", 0.5, 0.0, 0.5018], ["Ga", 0.6667, 0.3333, 0.5018], ["Ga", 0.8333, 0.6667, 0.5018], ["Ga", 0.8333, 0.1667, 0.5018], ["N", 0.1667, 0.6667, 0.4878], ["N", 0.3333, 1.0, 0.4878], ["N", 0.1667, 0.1667, 0.4878], ["N", 0.3333, 0.5, 0.4878], ["N", 0.5, 0.8333, 0.4878], ["N", 0.5, 0.3333, 0.4878], ["N", 0.6667, 0.6667, 0.4878], ["N", 0.8333, 1.0, 0.4878], ["N", 0.6667, 0.1667, 0.4878], ["N", 0.8333, 0.5, 0.4878], ["N", 0.0, 0.8333, 0.4878], ["N", 1.0, 0.3333, 0.4878], ["Ga", 0.1667, 0.6667, 0.4448], ["Ga", 0.3333, 1.0, 0.4448], ["Ga", 0.1667, 0.1667, 0.4448], ["Ga", 0.3333, 0.5, 0.4448], ["Ga", 0.5, 0.8333, 0.4448], ["Ga", 0.5, 0.3333, 0.4448], ["Ga", 0.6667, 0.6667, 0.4448], ["Ga", 0.8333, 1.0, 0.4448], ["Ga", 0.6667, 0.1667, 0.4448], ["Ga", 0.8333, 0.5, 0.4448], ["Ga", 0.0, 0.8333, 0.4448], ["Ga", 1.0, 0.3333, 0.4448], ["N", 0.0, 0.5, 0.4308], ["N", 0.1667, 0.8333, 0.4308], ["N", 0.0, 0.0, 0.4308], ["N", 0.1667, 0.3333, 0.4308], ["N", 0.3333, 0.6667, 0.4308], ["N", 0.3333, 0.1667, 0.4308], ["N", 0.5, 0.5, 0.4308], ["N", 0.6667, 0.8333, 0.4308], ["N", 0.5, 0.0, 0.4308], ["N", 0.6667, 0.3333, 0.4308], ["N", 0.8333, 0.6667, 0.4308], ["N", 0.8333, 0.1667, 0.4308], ["Ga", 0.0, 0.5, 0.3878], ["Ga", 0.1667, 0.8333, 0.3878], ["Ga", 0.0, 0.0, 0.3878], ["Ga", 0.1667, 0.3333, 0.3878], ["Ga", 0.3333, 0.6667, 0.3878], ["Ga", 0.3333, 0.1667, 0.3878], ["Ga", 0.5, 0.5, 0.3878], ["Ga", 0.6667, 0.8333, 0.3878], ["Ga", 0.5, 0.0, 0.3878], ["Ga", 0.6667, 0.3333, 0.3878], ["Ga", 0.8333, 0.6667, 0.3878], ["Ga", 0.8333, 0.1667, 0.3878], ["N", 0.1667, 0.6667, 0.3738], ["N", 0.3333, 1.0, 0.3738], ["N", 0.1667, 0.1667, 0.3738], ["N", 0.3333, 0.5, 0.3738], ["N", 0.5, 0.8333, 0.3738], ["N", 0.5, 0.3333, 0.3738], ["N", 0.6667, 0.6667, 0.3738], ["N", 0.8333, 1.0, 0.3738], ["N", 0.6667, 0.1667, 0.3738], ["N", 0.8333, 0.5, 0.3738], ["N", 0.0, 0.8333, 0.3738], ["N", 1.0, 0.3333, 0.3738], ["H", 0.3333, 1.0, 0.3514], ["H", 0.1667, 0.1667, 0.3514], ["H", 0.3333, 0.5, 0.3514], ["H", 0.5, 0.8333, 0.3514], ["H", 0.6667, 0.6667, 0.3514], ["H", 0.6667, 0.1667, 0.3514], ["H", 0.8333, 0.5, 0.3514], ["H", 0.0, 0.8333, 0.3514], ["H", 1.0, 0.3333, 0.3514], ["Ga", 0.012, 0.4994, 0.997], ["Ga", 0.1737, 0.8344, 0.9994], ["Ga", 0.0023, 0.9991, 0.0035], ["Ga", 0.1728, 0.3323, 0.008], ["Ga", 0.3403, 0.6684, 0.9993], ["Ga", 0.3402, 0.1673, 0.003], ["Ga", 0.509, 0.503, 0.9984], ["Ga", 0.6754, 0.8362, 0.9985], ["Ga", 0.5048, 0.9991, 0.0004], ["Ga", 0.6736, 0.332, 0.9992], ["Ga", 0.8457, 0.6659, 0.9972], ["Ga", 0.8391, 0.1678, 0.0016], ["N", 0.1736, 0.667, 0.0135], ["N", 0.3394, 0.999, 0.0149], ["N", 0.1714, 0.166, 0.0165], ["N", 0.3405, 0.5002, 0.0139], ["N", 0.5081, 0.8335, 0.0136], ["N", 0.5093, 0.3377, 0.0141], ["N", 0.6768, 0.6692, 0.0124], ["N", 0.8355, 0.0011, 0.0153], ["N", 0.6722, 0.1666, 0.0145], ["N", 0.8427, 0.4981, 0.0123], ["N", 0.0051, 0.8323, 0.0143], ["N", 0.0056, 0.3332, 0.0146], ["Ga", 0.1672, 0.6665, 0.0563], ["Ga", 0.3338, 0.9987, 0.0573], ["Ga", 0.1671, 0.1654, 0.059], ["Ga", 0.3367, 0.5025, 0.0576], ["Ga", 0.5016, 0.8337, 0.0566], ["Ga", 0.5022, 0.335, 0.0568], ["Ga", 0.6691, 0.6677, 0.0558], ["Ga", 0.8323, 0.9995, 0.0576], ["Ga", 0.6667, 0.1669, 0.0571], ["Ga", 0.8346, 0.5, 0.0558], ["Ga", 0.0002, 0.8318, 0.0569], ["Ga", 0.999, 0.334, 0.0579], ["N", 0.0, 0.5, 0.0711], ["N", 0.1667, 0.8333, 0.0711], ["N", 0.0, 0.0, 0.0711], ["N", 0.1667, 0.3333, 0.0711], ["N", 0.3333, 0.6667, 0.0711], ["N", 0.3333, 0.1667, 0.0711], ["N", 0.5, 0.5, 0.0711], ["N", 0.6667, 0.8333, 0.0711], ["N", 0.5, 0.0, 0.0711], ["N", 0.6667, 0.3333, 0.0711], ["N", 0.8333, 0.6667, 0.0711], ["N", 0.8333, 0.1667, 0.0711], ["Ga", 0.0, 0.5, 0.114], ["Ga", 0.1667, 0.8333, 0.114], ["Ga", 0.0, 0.0, 0.114], ["Ga", 0.1667, 0.3333, 0.114], ["Ga", 0.3333, 0.6667, 0.114], ["Ga", 0.3333, 0.1667, 0.114], ["Ga", 0.5, 0.5, 0.114], ["Ga", 0.6667, 0.8333, 0.114], ["Ga", 0.5, 0.0, 0.114], ["Ga", 0.6667, 0.3333, 0.114], ["Ga", 0.8333, 0.6667, 0.114], ["Ga", 0.8333, 0.1667, 0.114], ["N", 0.1667, 0.6667, 0.1281], ["N", 0.3333, 1.0, 0.1281], ["N", 0.1667, 0.1667, 0.1281], ["N", 0.3333, 0.5, 0.1281], ["N", 0.5, 0.8333, 0.1281], ["N", 0.5, 0.3333, 0.1281], ["N", 0.6667, 0.6667, 0.1281], ["N", 0.8333, 1.0, 0.1281], ["N", 0.6667, 0.1667, 0.1281], ["N", 0.8333, 0.5, 0.1281], ["N", 0.0, 0.8333, 0.1281], ["N", 1.0, 0.3333, 0.1281], ["Ga", 0.1667, 0.6667, 0.171], ["Ga", 0.3333, 1.0, 0.171], ["Ga", 0.1667, 0.1667, 0.171], ["Ga", 0.3333, 0.5, 0.171], ["Ga", 0.5, 0.8333, 0.171], ["Ga", 0.5, 0.3333, 0.171], ["Ga", 0.6667, 0.6667, 0.171], ["Ga", 0.8333, 1.0, 0.171], ["Ga", 0.6667, 0.1667, 0.171], ["Ga", 0.8333, 0.5, 0.171], ["Ga", 0.0, 0.8333, 0.171], ["Ga", 1.0, 0.3333, 0.171], ["N", 0.0, 0.5, 0.1851], ["N", 0.1667, 0.8333, 0.1851], ["N", 0.0, 0.0, 0.1851], ["N", 0.1667, 0.3333, 0.1851], ["N", 0.3333, 0.6667, 0.1851], ["N", 0.3333, 0.1667, 0.1851], ["N", 0.5, 0.5, 0.1851], ["N", 0.6667, 0.8333, 0.1851], ["N", 0.5, 0.0, 0.1851], ["N", 0.6667, 0.3333, 0.1851], ["N", 0.8333, 0.6667, 0.1851], ["N", 0.8333, 0.1667, 0.1851], ["Ga", 0.0, 0.5, 0.228], ["Ga", 0.1667, 0.8333, 0.228], ["Ga", 0.0, 0.0, 0.228], ["Ga", 0.1667, 0.3333, 0.228], ["Ga", 0.3333, 0.6667, 0.228], ["Ga", 0.3333, 0.1667, 0.228], ["Ga", 0.5, 0.5, 0.228], ["Ga", 0.6667, 0.8333, 0.228], ["Ga", 0.5, 0.0, 0.228], ["Ga", 0.6667, 0.3333, 0.228], ["Ga", 0.8333, 0.6667, 0.228], ["Ga", 0.8333, 0.1667, 0.228], ["N", 0.1667, 0.6667, 0.2421], ["N", 0.3333, 1.0, 0.2421], ["N", 0.1667, 0.1667, 0.2421], ["N", 0.3333, 0.5, 0.2421], ["N", 0.5, 0.8333, 0.2421], ["N", 0.5, 0.3333, 0.2421], ["N", 0.6667, 0.6667, 0.2421], ["N", 0.8333, 1.0, 0.2421], ["N", 0.6667, 0.1667, 0.2421], ["N", 0.8333, 0.5, 0.2421], ["N", 0.0, 0.8333, 0.2421], ["N", 1.0, 0.3333, 0.2421], ["H", 0.3333, 1.0, 0.2645], ["H", 0.1667, 0.1667, 0.2645], ["H", 0.3333, 0.5, 0.2645], ["H", 0.5, 0.8333, 0.2645], ["H", 0.6667, 0.6667, 0.2645], ["H", 0.6667, 0.1667, 0.2645], ["H", 0.8333, 0.5, 0.2645], ["H", 0.0, 0.8333, 0.2645], ["H", 1.0, 0.3333, 0.2645], ["O", 0.7321, 0.0482, 0.9137], ["Y", 0.4931, 0.8758, 0.8095], ["Y", 0.8309, 0.8988, 0.8072], ["O", 0.5259, 0.5121, 0.9582], ["Y", 0.124, 0.5505, 0.7841], ["O", 0.6594, 0.4184, 0.7187], ["Y", 0.0482, 0.6592, 0.9295], ["O", 0.1981, 0.6402, 0.739], ["O", 0.8207, 0.1719, 0.659], ["O", 0.4226, 0.0509, 0.8184], ["O", 0.0, 0.0851, 0.9114], ["O", 0.706, 0.0192, 0.7177], ["O", 0.7257, 0.8604, 0.9578], ["Ti", 0.2835, 0.8417, 0.7494], ["Y", 0.9587, 0.6396, 0.8236], ["O", 0.5017, 0.2853, 0.8561], ["O", 0.314, 0.1377, 0.6545], ["O", 0.3271, 0.1709, 0.9639], ["Ti", 0.3674, 0.59, 0.9261], ["O", 0.2863, 0.2414, 0.7849], ["O", 0.3978, 0.4877, 0.8484], ["Y", 0.7851, 0.1734, 0.7551], ["O", 0.6317, 0.7718, 0.8332], ["Ti", 0.6565, 0.1405, 0.9388], ["O", 0.5312, 0.6824, 0.7042], ["O", 0.4449, 0.148, 0.7041], ["O", 0.7077, 0.9673, 0.782], ["O", 0.0043, 0.0284, 0.9642], ["O", 0.8702, 0.0382, 0.8472], ["Y", 0.7056, 0.6742, 0.9321], ["O", 0.9782, 0.2587, 0.7876], ["O", 0.0832, 0.8437, 0.901], ["Y", 0.2871, 0.2888, 0.8733], ["O", 0.3317, 0.6567, 0.8111], ["O", 0.1168, 0.3462, 0.8695], ["O", 0.7488, 0.2488, 0.844], ["O", 0.8569, 0.3159, 0.7165], ["Y", 0.2703, 0.5953, 0.8569], ["O", 0.253, 0.524, 0.6895], ["Ti", 0.8625, 0.0303, 0.9401], ["O", 0.3198, 0.1553, 0.9048], ["O", 0.0086, 0.4975, 0.6581], ["Ti", 0.3421, 0.0078, 0.6787], ["O", 0.267, 0.0079, 0.755], ["O", 0.0827, 0.2317, 0.7279], ["O", 0.5783, 0.1789, 0.9068], ["O", 0.3787, 0.67, 0.9606], ["O", 0.2295, 0.4318, 0.773], ["O", 0.1503, 0.8398, 0.6576], ["Y", 0.0236, 0.8926, 0.7424], ["O", 0.8403, 0.6848, 0.6566], ["Y", 0.7732, 0.9623, 0.6778], ["Y", 0.485, 0.3139, 0.9343], ["Y", 0.9464, 0.2649, 0.8369], ["O", 0.0688, 0.5251, 0.834], ["Y", 0.4009, 0.0648, 0.8685], ["O", 0.7601, 0.5285, 0.8444], ["O", 0.5145, 0.6823, 0.9008], ["O", 0.527, 0.0073, 0.96], ["O", 0.4956, 0.0284, 0.6579], ["O", 0.0518, 0.492, 0.9584], ["O", 0.661, 0.2982, 0.9589], ["O", 0.2218, 0.6001, 0.9071], ["Y", 0.2346, 0.2186, 0.6889], ["O", 0.2073, 0.0878, 0.8503], ["O", 0.8957, 0.5022, 0.7858], ["O", 0.136, 0.9968, 0.7005], ["Y", 0.0116, 0.3359, 0.6848], ["Y", 0.6664, 0.2265, 0.6894], ["Y", 0.7614, 0.5347, 0.7577], ["Ti", 0.4333, 0.6421, 0.6699], ["Y", 0.6589, 0.9046, 0.8753], ["O", 0.4702, 0.5042, 0.6551], ["O", 0.9254, 0.4507, 0.9029], ["Y", 0.4205, 0.4926, 0.7989], ["O", 0.6115, 0.7959, 0.6526], ["O", 0.8495, 0.8537, 0.7075], ["Y", 0.4487, 0.2411, 0.7484], ["O", 0.849, 0.1752, 0.9595], ["O", 0.8178, 0.7575, 0.7665], ["Y", 0.6544, 0.532, 0.6818], ["O", 0.0296, 0.0373, 0.778], ["O", 0.148, 0.7775, 0.7842], ["O", 0.8672, 0.6608, 0.9567], ["O", 0.7802, 0.7934, 0.8889], ["Y", 0.3417, 0.5332, 0.7326], ["O", 0.6326, 0.4878, 0.9032], ["O", 0.9871, 0.8487, 0.8281], ["Y", 0.1621, 0.0119, 0.9364], ["Y", 0.056, 0.3666, 0.9169], ["Y", 0.6093, 0.2809, 0.8141], ["Y", 0.6223, 0.5992, 0.8627], ["Y", 0.7294, 0.3742, 0.8806], ["O", 0.5758, 0.4276, 0.7855], ["Y", 0.2092, 0.0152, 0.804], ["O", 0.1705, 0.839, 0.9596], ["O", 0.5109, 0.6395, 0.7641], ["O", 0.2844, 0.3984, 0.9204], ["Y", 0.1534, 0.6704, 0.6884], ["O", 0.963, 0.9745, 0.6557], ["O", 0.3094, 0.8708, 0.7071], ["Ti", 0.1176, 0.2323, 0.7676], ["O", 0.6617, 0.3671, 0.6567], ["O", 0.6271, 0.2186, 0.7683], ["O", 0.4557, 0.88, 0.8601], ["O", 0.3343, 0.7174, 0.6525], ["Ti", 0.986, 0.8407, 0.6793], ["O", 0.1366, 0.283, 0.6557], ["O", 0.4433, 0.8736, 0.7621], ["Y", 0.9964, 0.9424, 0.8721], ["O", 0.3755, 0.3595, 0.7216], ["O", 0.9918, 0.7201, 0.7097], ["Y", 0.6644, 0.8239, 0.7432]]}, "structure_after_r2scan": {"lattice_angstrom": [[9.567, 5.524, 0.0], [-9.567, 5.524, 0.0], [0.0, 0.0, 45.561]], "sites_fractional": [["Ga", 0.9946, 0.5021, 0.6169], ["Ga", 0.1581, 0.8341, 0.6162], ["Ga", 0.9915, 0.9998, 0.6153], ["Ga", 0.1593, 0.3277, 0.6159], ["Ga", 0.3233, 0.6742, 0.6127], ["Ga", 0.3266, 0.1641, 0.6147], ["Ga", 0.4898, 0.4992, 0.6147], ["Ga", 0.6531, 0.8273, 0.6122], ["Ga", 0.4935, 0.0025, 0.6177], ["Ga", 0.6604, 0.3371, 0.6175], ["Ga", 0.8292, 0.6692, 0.6167], ["Ga", 0.8255, 0.1699, 0.6164], ["N", 0.1552, 0.6682, 0.6009], ["N", 0.3271, 0.9971, 0.6018], ["N", 0.1599, 0.1635, 0.6009], ["N", 0.3236, 0.5018, 0.602], ["N", 0.4925, 0.839, 0.6], ["N", 0.4935, 0.3342, 0.6019], ["N", 0.6606, 0.6628, 0.6011], ["N", 0.823, 0.0008, 0.602], ["N", 0.6596, 0.1699, 0.6028], ["N", 0.8282, 0.5016, 0.6027], ["N", 0.9932, 0.8339, 0.6014], ["N", 0.9943, 0.3338, 0.6024], ["Ga", 0.1642, 0.6669, 0.5585], ["Ga", 0.3328, 0.999, 0.5591], ["Ga", 0.1659, 0.1661, 0.5586], ["Ga", 0.3318, 0.4998, 0.5588], ["Ga", 0.4991, 0.8352, 0.558], ["Ga", 0.4998, 0.3334, 0.5591], ["Ga", 0.6667, 0.6656, 0.5585], ["Ga", 0.8326, 0.001, 0.559], ["Ga", 0.6654, 0.167, 0.5596], ["Ga", 0.8328, 0.5002, 0.5597], ["Ga", 0.9993, 0.8332, 0.559], ["Ga", 0.9993, 0.3336, 0.5594], ["N", 0.0, 0.5, 0.5448], ["N", 0.1667, 0.8333, 0.5448], ["N", 0.0, 0.0, 0.5448], ["N", 0.1667, 0.3333, 0.5448], ["N", 0.3333, 0.6667, 0.5448], ["N", 0.3333, 0.1667, 0.5448], ["N", 0.5, 0.5, 0.5448], ["N", 0.6667, 0.8333, 0.5448], ["N", 0.5, 0.0, 0.5448], ["N", 0.6667, 0.3333, 0.5448], ["N", 0.8333, 0.6667, 0.5448], ["N", 0.8333, 0.1667, 0.5448], ["Ga", 0.0, 0.5, 0.5018], ["Ga", 0.1667, 0.8333, 0.5018], ["Ga", 0.0, 0.0, 0.5018], ["Ga", 0.1667, 0.3333, 0.5018], ["Ga", 0.3333, 0.6667, 0.5018], ["Ga", 0.3333, 0.1667, 0.5018], ["Ga", 0.5, 0.5, 0.5018], ["Ga", 0.6667, 0.8333, 0.5018], ["Ga", 0.5, 0.0, 0.5018], ["Ga", 0.6667, 0.3333, 0.5018], ["Ga", 0.8333, 0.6667, 0.5018], ["Ga", 0.8333, 0.1667, 0.5018], ["N", 0.1667, 0.6667, 0.4878], ["N", 0.3333, 1.0, 0.4878], ["N", 0.1667, 0.1667, 0.4878], ["N", 0.3333, 0.5, 0.4878], ["N", 0.5, 0.8333, 0.4878], ["N", 0.5, 0.3333, 0.4878], ["N", 0.6667, 0.6667, 0.4878], ["N", 0.8333, 1.0, 0.4878], ["N", 0.6667, 0.1667, 0.4878], ["N", 0.8333, 0.5, 0.4878], ["N", 0.0, 0.8333, 0.4878], ["N", 1.0, 0.3333, 0.4878], ["Ga", 0.1667, 0.6667, 0.4448], ["Ga", 0.3333, 1.0, 0.4448], ["Ga", 0.1667, 0.1667, 0.4448], ["Ga", 0.3333, 0.5, 0.4448], ["Ga", 0.5, 0.8333, 0.4448], ["Ga", 0.5, 0.3333, 0.4448], ["Ga", 0.6667, 0.6667, 0.4448], ["Ga", 0.8333, 1.0, 0.4448], ["Ga", 0.6667, 0.1667, 0.4448], ["Ga", 0.8333, 0.5, 0.4448], ["Ga", 0.0, 0.8333, 0.4448], ["Ga", 1.0, 0.3333, 0.4448], ["N", 0.0, 0.5, 0.4308], ["N", 0.1667, 0.8333, 0.4308], ["N", 0.0, 0.0, 0.4308], ["N", 0.1667, 0.3333, 0.4308], ["N", 0.3333, 0.6667, 0.4308], ["N", 0.3333, 0.1667, 0.4308], ["N", 0.5, 0.5, 0.4308], ["N", 0.6667, 0.8333, 0.4308], ["N", 0.5, 0.0, 0.4308], ["N", 0.6667, 0.3333, 0.4308], ["N", 0.8333, 0.6667, 0.4308], ["N", 0.8333, 0.1667, 0.4308], ["Ga", 0.0, 0.5, 0.3878], ["Ga", 0.1667, 0.8333, 0.3878], ["Ga", 0.0, 0.0, 0.3878], ["Ga", 0.1667, 0.3333, 0.3878], ["Ga", 0.3333, 0.6667, 0.3878], ["Ga", 0.3333, 0.1667, 0.3878], ["Ga", 0.5, 0.5, 0.3878], ["Ga", 0.6667, 0.8333, 0.3878], ["Ga", 0.5, 0.0, 0.3878], ["Ga", 0.6667, 0.3333, 0.3878], ["Ga", 0.8333, 0.6667, 0.3878], ["Ga", 0.8333, 0.1667, 0.3878], ["N", 0.1667, 0.6667, 0.3738], ["N", 0.3333, 1.0, 0.3738], ["N", 0.1667, 0.1667, 0.3738], ["N", 0.3333, 0.5, 0.3738], ["N", 0.5, 0.8333, 0.3738], ["N", 0.5, 0.3333, 0.3738], ["N", 0.6667, 0.6667, 0.3738], ["N", 0.8333, 1.0, 0.3738], ["N", 0.6667, 0.1667, 0.3738], ["N", 0.8333, 0.5, 0.3738], ["N", 0.0, 0.8333, 0.3738], ["N", 1.0, 0.3333, 0.3738], ["H", 0.3333, 1.0, 0.3514], ["H", 0.1667, 0.1667, 0.3514], ["H", 0.3333, 0.5, 0.3514], ["H", 0.5, 0.8333, 0.3514], ["H", 0.6667, 0.6667, 0.3514], ["H", 0.6667, 0.1667, 0.3514], ["H", 0.8333, 0.5, 0.3514], ["H", 0.0, 0.8333, 0.3514], ["H", 1.0, 0.3333, 0.3514], ["Ga", 0.0118, 0.4984, 0.9972], ["Ga", 0.174, 0.8335, 0.9991], ["Ga", 0.0024, 0.9989, 0.0034], ["Ga", 0.1728, 0.3318, 0.0075], ["Ga", 0.3404, 0.6671, 0.999], ["Ga", 0.3393, 0.1654, 0.0027], ["Ga", 0.5086, 0.5007, 0.9987], ["Ga", 0.6752, 0.8345, 0.9987], ["Ga", 0.5052, 0.9976, 0.0004], ["Ga", 0.6737, 0.3298, 0.999], ["Ga", 0.8459, 0.6655, 0.9975], ["Ga", 0.8394, 0.1666, 0.0008], ["N", 0.174, 0.6663, 0.0135], ["N", 0.34, 0.9978, 0.0147], ["N", 0.1716, 0.1656, 0.0164], ["N", 0.3408, 0.4994, 0.0139], ["N", 0.508, 0.832, 0.0137], ["N", 0.5091, 0.3351, 0.014], ["N", 0.6767, 0.6679, 0.0126], ["N", 0.8353, 0.0004, 0.0152], ["N", 0.6729, 0.1649, 0.0144], ["N", 0.8422, 0.497, 0.0124], ["N", 0.0059, 0.8324, 0.0142], ["N", 0.0051, 0.3316, 0.0145], ["Ga", 0.1675, 0.6667, 0.0561], ["Ga", 0.3339, 0.9986, 0.0571], ["Ga", 0.1671, 0.1655, 0.0588], ["Ga", 0.3364, 0.5022, 0.0574], ["Ga", 0.5016, 0.8335, 0.0565], ["Ga", 0.5022, 0.3345, 0.0567], ["Ga", 0.669, 0.6675, 0.0558], ["Ga", 0.8322, 0.9997, 0.0574], ["Ga", 0.6669, 0.1666, 0.0569], ["Ga", 0.8345, 0.4998, 0.0557], ["Ga", 0.0003, 0.8318, 0.0568], ["Ga", 0.9988, 0.3336, 0.0576], ["N", 0.0, 0.5, 0.0711], ["N", 0.1667, 0.8333, 0.0711], ["N", 0.0, 0.0, 0.0711], ["N", 0.1667, 0.3333, 0.0711], ["N", 0.3333, 0.6667, 0.0711], ["N", 0.3333, 0.1667, 0.0711], ["N", 0.5, 0.5, 0.0711], ["N", 0.6667, 0.8333, 0.0711], ["N", 0.5, 0.0, 0.0711], ["N", 0.6667, 0.3333, 0.0711], ["N", 0.8333, 0.6667, 0.0711], ["N", 0.8333, 0.1667, 0.0711], ["Ga", 0.0, 0.5, 0.114], ["Ga", 0.1667, 0.8333, 0.114], ["Ga", 0.0, 0.0, 0.114], ["Ga", 0.1667, 0.3333, 0.114], ["Ga", 0.3333, 0.6667, 0.114], ["Ga", 0.3333, 0.1667, 0.114], ["Ga", 0.5, 0.5, 0.114], ["Ga", 0.6667, 0.8333, 0.114], ["Ga", 0.5, 0.0, 0.114], ["Ga", 0.6667, 0.3333, 0.114], ["Ga", 0.8333, 0.6667, 0.114], ["Ga", 0.8333, 0.1667, 0.114], ["N", 0.1667, 0.6667, 0.1281], ["N", 0.3333, 1.0, 0.1281], ["N", 0.1667, 0.1667, 0.1281], ["N", 0.3333, 0.5, 0.1281], ["N", 0.5, 0.8333, 0.1281], ["N", 0.5, 0.3333, 0.1281], ["N", 0.6667, 0.6667, 0.1281], ["N", 0.8333, 1.0, 0.1281], ["N", 0.6667, 0.1667, 0.1281], ["N", 0.8333, 0.5, 0.1281], ["N", 0.0, 0.8333, 0.1281], ["N", 1.0, 0.3333, 0.1281], ["Ga", 0.1667, 0.6667, 0.171], ["Ga", 0.3333, 1.0, 0.171], ["Ga", 0.1667, 0.1667, 0.171], ["Ga", 0.3333, 0.5, 0.171], ["Ga", 0.5, 0.8333, 0.171], ["Ga", 0.5, 0.3333, 0.171], ["Ga", 0.6667, 0.6667, 0.171], ["Ga", 0.8333, 1.0, 0.171], ["Ga", 0.6667, 0.1667, 0.171], ["Ga", 0.8333, 0.5, 0.171], ["Ga", 0.0, 0.8333, 0.171], ["Ga", 1.0, 0.3333, 0.171], ["N", 0.0, 0.5, 0.1851], ["N", 0.1667, 0.8333, 0.1851], ["N", 0.0, 0.0, 0.1851], ["N", 0.1667, 0.3333, 0.1851], ["N", 0.3333, 0.6667, 0.1851], ["N", 0.3333, 0.1667, 0.1851], ["N", 0.5, 0.5, 0.1851], ["N", 0.6667, 0.8333, 0.1851], ["N", 0.5, 0.0, 0.1851], ["N", 0.6667, 0.3333, 0.1851], ["N", 0.8333, 0.6667, 0.1851], ["N", 0.8333, 0.1667, 0.1851], ["Ga", 0.0, 0.5, 0.228], ["Ga", 0.1667, 0.8333, 0.228], ["Ga", 0.0, 0.0, 0.228], ["Ga", 0.1667, 0.3333, 0.228], ["Ga", 0.3333, 0.6667, 0.228], ["Ga", 0.3333, 0.1667, 0.228], ["Ga", 0.5, 0.5, 0.228], ["Ga", 0.6667, 0.8333, 0.228], ["Ga", 0.5, 0.0, 0.228], ["Ga", 0.6667, 0.3333, 0.228], ["Ga", 0.8333, 0.6667, 0.228], ["Ga", 0.8333, 0.1667, 0.228], ["N", 0.1667, 0.6667, 0.2421], ["N", 0.3333, 1.0, 0.2421], ["N", 0.1667, 0.1667, 0.2421], ["N", 0.3333, 0.5, 0.2421], ["N", 0.5, 0.8333, 0.2421], ["N", 0.5, 0.3333, 0.2421], ["N", 0.6667, 0.6667, 0.2421], ["N", 0.8333, 1.0, 0.2421], ["N", 0.6667, 0.1667, 0.2421], ["N", 0.8333, 0.5, 0.2421], ["N", 0.0, 0.8333, 0.2421], ["N", 1.0, 0.3333, 0.2421], ["H", 0.3333, 1.0, 0.2645], ["H", 0.1667, 0.1667, 0.2645], ["H", 0.3333, 0.5, 0.2645], ["H", 0.5, 0.8333, 0.2645], ["H", 0.6667, 0.6667, 0.2645], ["H", 0.6667, 0.1667, 0.2645], ["H", 0.8333, 0.5, 0.2645], ["H", 0.0, 0.8333, 0.2645], ["H", 1.0, 0.3333, 0.2645], ["O", 0.7297, 0.039, 0.913], ["Y", 0.4705, 0.891, 0.8063], ["Y", 0.8263, 0.8905, 0.8067], ["O", 0.5258, 0.5037, 0.9587], ["Y", 0.1421, 0.5588, 0.7871], ["O", 0.6779, 0.4262, 0.7216], ["Y", 0.0463, 0.6545, 0.9297], ["O", 0.1968, 0.6489, 0.7408], ["O", 0.8176, 0.1736, 0.658], ["O", 0.4293, 0.0659, 0.8196], ["O", 0.9953, 0.067, 0.911], ["O", 0.7088, 0.0419, 0.7166], ["O", 0.7238, 0.8542, 0.9581], ["Ti", 0.2858, 0.8458, 0.7499], ["Y", 0.9645, 0.6339, 0.829], ["O", 0.5021, 0.2926, 0.8577], ["O", 0.3253, 0.152, 0.6544], ["O", 0.3229, 0.1633, 0.9638], ["Ti", 0.3603, 0.5861, 0.9256], ["O", 0.3082, 0.2469, 0.7851], ["O", 0.39, 0.4809, 0.8492], ["Y", 0.7984, 0.1914, 0.7572], ["O", 0.6347, 0.7406, 0.8321], ["Ti", 0.6557, 0.1324, 0.9386], ["O", 0.5234, 0.7141, 0.7042], ["O", 0.4485, 0.1556, 0.7057], ["O", 0.7136, 0.9824, 0.7832], ["O", 0.0034, 0.0281, 0.9643], ["O", 0.8587, 0.0244, 0.8475], ["Y", 0.7028, 0.667, 0.9329], ["O", 0.9941, 0.2799, 0.7886], ["O", 0.0791, 0.8351, 0.9004], ["Y", 0.2765, 0.2829, 0.8737], ["O", 0.3513, 0.6621, 0.8113], ["O", 0.0966, 0.3181, 0.8718], ["O", 0.75, 0.2509, 0.843], ["O", 0.8747, 0.3216, 0.7166], ["Y", 0.2965, 0.6183, 0.8576], ["O", 0.2446, 0.5205, 0.6908], ["Ti", 0.8592, 0.0211, 0.9393], ["O", 0.3172, 0.1531, 0.9051], ["O", 0.0098, 0.5072, 0.6571], ["Ti", 0.3376, 0.015, 0.6802], ["O", 0.2432, 0.993, 0.7551], ["O", 0.1116, 0.2015, 0.7331], ["O", 0.5745, 0.1701, 0.9068], ["O", 0.3785, 0.6664, 0.9605], ["O", 0.2511, 0.4428, 0.7736], ["O", 0.1438, 0.838, 0.6574], ["Y", 0.0322, 0.9516, 0.7395], ["O", 0.8318, 0.6809, 0.6578], ["Y", 0.7641, 0.9626, 0.6767], ["Y", 0.4845, 0.3063, 0.9348], ["Y", 0.9436, 0.2556, 0.8372], ["O", 0.0856, 0.5289, 0.836], ["Y", 0.3995, 0.0691, 0.8691], ["O", 0.7592, 0.5171, 0.8454], ["O", 0.5018, 0.6732, 0.8985], ["O", 0.5272, 0.9998, 0.96], ["O", 0.4896, 0.0264, 0.6586], ["O", 0.0498, 0.4892, 0.9587], ["O", 0.6598, 0.2901, 0.959], ["O", 0.2167, 0.597, 0.907], ["Y", 0.2544, 0.2408, 0.6879], ["O", 0.2051, 0.081, 0.8512], ["O", 0.9261, 0.5439, 0.7863], ["O", 0.147, 0.0101, 0.6964], ["Y", 0.0134, 0.3449, 0.6812], ["Y", 0.6692, 0.2149, 0.6915], ["Y", 0.7934, 0.5748, 0.7568], ["Ti", 0.4325, 0.6485, 0.6699], ["Y", 0.6561, 0.8928, 0.8737], ["O", 0.4679, 0.5052, 0.6558], ["O", 0.9231, 0.4469, 0.9032], ["Y", 0.4508, 0.5282, 0.8003], ["O", 0.6061, 0.7934, 0.6513], ["O", 0.8537, 0.8769, 0.7064], ["Y", 0.4759, 0.2747, 0.7482], ["O", 0.8469, 0.1701, 0.9586], ["O", 0.8308, 0.7894, 0.7638], ["Y", 0.6457, 0.5141, 0.683], ["O", 0.0396, 0.0516, 0.7847], ["O", 0.2207, 0.802, 0.7922], ["O", 0.8675, 0.6611, 0.9571], ["O", 0.7733, 0.7823, 0.8895], ["Y", 0.3506, 0.5479, 0.7328], ["O", 0.6374, 0.4811, 0.9052], ["O", 0.9873, 0.84, 0.8275], ["Y", 0.1569, 0.0064, 0.9359], ["Y", 0.0512, 0.3614, 0.917], ["Y", 0.6112, 0.2948, 0.8149], ["Y", 0.6142, 0.5791, 0.8642], ["Y", 0.7279, 0.3646, 0.8815], ["O", 0.601, 0.4532, 0.7846], ["Y", 0.2105, 0.0091, 0.8045], ["O", 0.1698, 0.8361, 0.9593], ["O", 0.5248, 0.6552, 0.7626], ["O", 0.2779, 0.3954, 0.9209], ["Y", 0.1478, 0.6746, 0.6898], ["O", 0.9506, 0.9699, 0.6544], ["O", 0.3046, 0.8741, 0.7069], ["Ti", 0.1411, 0.2412, 0.7723], ["O", 0.6608, 0.3576, 0.6579], ["O", 0.6326, 0.2247, 0.7699], ["O", 0.4511, 0.8692, 0.8582], ["O", 0.3263, 0.7126, 0.6525], ["Ti", 0.9813, 0.8432, 0.6793], ["O", 0.1393, 0.284, 0.6551], ["O", 0.4573, 0.8854, 0.7575], ["Y", 0.9902, 0.9326, 0.8715], ["O", 0.4147, 0.397, 0.717], ["O", 0.9883, 0.7355, 0.7112], ["Y", 0.6613, 0.8478, 0.743]]}, "definitions": "The barrier for holes is the channel's valence edge less the insulator's, and that for electrons is the insulator's conduction edge less the channel's. By our own rule, the glass's valence edge passes over one filled level for every 20 anions, which in oxides usually puts it 0.2 to 0.7 eV under the highest, and with nitrogen can put it further. Its conduction edge passes over up to as many empty levels that are spread over fewer than ten atoms.", "run_times": ["r²SCAN and HSE06 on the channel's crystal (4 atoms): 11 s on 16 vCPUs (Intel Xeon).", "melt, quench and vibrations of the glass with PET-MAD, 6 runs (104 atoms): 2,164 to 2,673 s each on 4 vCPUs (AMD EPYC).", "r²SCAN relaxation of the glass in the DFT code, 6 runs (104 atoms): 203 to 1,506 s each on 16 vCPUs (AMD EPYC, Intel Xeon).", "levels of the glass in the DFT code, once with HSE06 and twice with dielectric-dependent PBE0, 6 runs (104 atoms): 273 to 730 s each on 16 vCPUs (AMD EPYC, Intel Xeon).", "melt and quench of the insulator on the channel with PET-MAD, 10 runs (281 atoms): 1,304 to 1,877 s each on 16 vCPUs (AMD EPYC).", "r²SCAN relaxation of the stack in the DFT code, 10 runs (371 atoms): 334 to 1,432 s each on 16 vCPUs (AMD EPYC, Intel Xeon)."]}